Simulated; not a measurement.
{"step": "CH3N(CH)CH* → CH3NCH* + CH*", "face": "Pt(111)", "about": "Part of a network of reactions for the thermal atomic layer deposition of Pt on itself. The slab was cut from the crystal at rev-vdW-DF2's lattice (a = 3.954 Å), and is 6.8 Å thick, with its lowest 50% of atoms held. In rev-vdW-DF2's tests of this slab with Cl, CO and an adatom, a finer k-mesh than the energies' moved an energy of adsorption by up to 0.02 eV (1.5%), a wider cell (where the site was the same) by 0.03 eV (1.7%), and more held layers by 0.04 eV (2.7%), where the percentages are of those energies' mean size.", "method": "Plane-wave PAW DFT in our DFT code. rev-vdW-DF2 made the structures and vibrations, from starts that learned potentials proposed, and r²SCAN+rVV10, optB88-vdW and RPBE are single points on those structures. optB88-vdW is close kin to rev-vdW-DF2, so their agreement shows little, and RPBE has no dispersion, so it binds large fragments too weakly. A star marks what is adsorbed. Each fragment is alone in its cell on a clean face, where a film that grows is crowded and rough. Energies are electronic, with no zero-point energy unless they say so. The slab is Pt76, with its lowest 38 atoms held, in a cell of 1.29 nm² by 25 Å, with a dipole correction. Its k-mesh is 2×2 shifted for structures and 3×3 shifted for energies, which are extrapolated from a Gaussian smearing of 0.2 eV. Each energy had a search for lower electronic states. rev-vdW-DF2's also tested for a magnet, and the other methods have spin only where it found one. Wavenumbers are with the slab held still, so by the reduced mass the stretch of a bond to one of its atoms is too low, by up to about half where that atom is much the lighter. Reactants and products are each at their lowest found, and apart, from runs that aren't among those timed here. Atoms count as bonded within 1.22 times the sum of their covalent radii plus 0.1 Å, and hollows of different stacking aren't told apart.", "search": "The learned potential PET-MAD began 18 scans and 40 guesses with the bonds half made, and refined the lowest, which it also tried at 24 other places. Another learned potential climbed from 32 copies of the lowest tops. DFT tried 4 of the lowest paths, and a lower one may exist. Moves between sites and conformers are taken to be faster than the step. One calculator jumped between all these structures, which is the likely cause of any warning on its trajectory's energy.", "known_errors": ["Against 15 barriers of small molecules on Ru, Rh, Ir and NiAl, derived from measurements (three are those of functionals that match molecular beams, one of them RPBE), the mean absolute error was 0.41 eV (46% of the mean size) in rev-vdW-DF2, 0.50 (55%) in r²SCAN+rVV10, 0.35 (39%) in optB88-vdW and 0.16 (18%) in RPBE. On average rev-vdW-DF2 put the 7 from the gas 0.56 eV (77%) too low, the 5 splittings on the surface 0.29 eV (31%) too low and the 3 recombinations 0.28 eV (22%) too high. In rev-vdW-DF2, 29 differences between them of over 0.2 eV (0.87 on average) were 58% off, and 86% had the right sign. So rev-vdW-DF2 missed our pass mark (0.2 eV and 25%, with differences under 50% off and 85% right in sign). RPBE met it. Trends between faces are barely tested. No measured case had a halogen, a precursor or a large ligand, or was on Mo or a silicide.", "A random 162 steps were searched again on PET-MAD alone, about three times as hard and from another seed. In rev-vdW-DF2 its top was over 0.1 eV lower (about 14% of a typical barrier) in 24, and that much higher in 11. Only 10 of the lower ones were converged saddles that lead to the products, and those were at most 0.5 eV lower.", "As a test of the program alone, VASP made r²SCAN+rVV10 single points on the same structures for 1099 steps of smaller fragments without spin. Its barriers differed from our DFT code's by a mean 0.004 eV (0.6% of their mean size), and by at most 0.03."], "outcome": "The top is a saddle that was converged on DFT's forces, with a negative curvature along its mode. DFT relaxations from its two sides gave the structures before and after it. Those could stop at 0.05 eV/Å, so either may be a shelf and no true minimum.", "top_above_the_reactants_eV": {"rev-vdW-DF2": 1.12, "r²SCAN+rVV10": 1.16, "optB88-vdW": 1.09, "RPBE": 1.04, "range": "0.12 eV, 11% of their mean size (0.07 eV without RPBE)"}, "reaction_energy_eV": {"rev-vdW-DF2": -0.45, "r²SCAN+rVV10": -0.59, "optB88-vdW": -0.43, "RPBE": -0.37, "range": "0.22 eV, 48% of their mean size (0.16 eV without RPBE)", "signs": "agree"}, "rates": {"about": "By transition-state theory, at kT/h over the highest in free energy of the top and the two sides, with no tunnelling, diffusion or count of equivalent paths. Where two fragments meet, a constant is per site, and is to be multiplied by both coverages. The adsorbate's atoms vibrate harmonically on a rigid slab, with imaginary modes and those under 50 cm⁻¹ raised to that, which understates the entropy of what is loosely bound.", "°C": [200, 300, 400], "forward": {"rev-vdW-DF2_zero_point_change_to_the_top_eV": -0.13, "rev-vdW-DF2_prefactor_over_the_top_at_300_°C_per_s": "4.1e+13", "log10_rate_constant_per_s": {"rev-vdW-DF2": [2.9, 4.9, 6.3], "r²SCAN+rVV10": [2.5, 4.5, 6.0], "optB88-vdW": [3.2, 5.1, 6.5], "RPBE": [3.8, 5.6, 6.9], "range": [1.3, 1.1, 0.9], "range_without_RPBE": [0.7, 0.6, 0.5]}}, "backward": {"rev-vdW-DF2_zero_point_change_to_the_top_eV": -0.05, "rev-vdW-DF2_prefactor_over_the_top_at_300_°C_per_s": "2.9e+13", "log10_rate_constant_per_s": {"rev-vdW-DF2": [-2.8, 0.1, 2.1], "r²SCAN+rVV10": [-4.8, -1.6, 0.7], "optB88-vdW": [-2.4, 0.4, 2.4], "RPBE": [-1.1, 1.5, 3.3], "range": [3.7, 3.1, 2.6], "range_without_RPBE": [2.4, 2.0, 1.7]}}}, "in_rev-vdW-DF2": {"apart": {"CH3N(CH)CH*": "C to 1 Pt; C to 2 Pt", "CH*": "C to 3 Pt", "CH3NCH*": "C to 1 Pt; N to 1 Pt"}, "along_the_path": {"before": {"eV_against_the_top_on_the_structures_mesh": -1.12, "parting_N3–C4_Å": 1.44, "bonded": "C to 1 Pt; C to 2 Pt"}, "top": {"eV_against_the_top_on_the_structures_mesh": 0.0, "parting_N3–C4_Å": 2.13, "bonded": "C to 1 Pt; C to 3 Pt"}, "after": {"eV_against_the_top_on_the_structures_mesh": -0.56, "parting_N3–C4_Å": 3.11, "bonded": "C to 1 Pt; C to 3 Pt"}}, "at_the_top": {"bonds_to_the_slab_Å": {"C1–Pt(s)": [1.97], "C4–Pt(s)": [1.98, 1.98, 2.3]}, "own_bonds_Å": {"C1–H2": 1.11, "C1–N3": 1.27, "C4–H5": 1.1, "N3–C6": 1.45, "C6–H7": 1.1, "C6–H8": 1.1, "C6–H9": 1.1}, "bader_charge_e": -0.01, "bader_charges_e": {"C1": 0.63, "H2": 0.07, "N3": -1.1, "C4": -0.16, "H5": 0.1, "C6": 0.35, "H7": 0.04, "H8": 0.03, "H9": 0.04}, "work_function_eV": {"clean": 5.95, "with_it": 4.92}, "d_band_centre_of_the_bonded_atoms_when_clean_eV": -2.18, "largest_move_of_a_slab_atom_Å": 0.16, "wavenumbers_cm-1": "446i 49 103 135 189 228 245 305 471 585 672 785 834 919 963 1080 1088 1186 1378 1422 1435 1598 2915 2919 2992 2997 3011", "structure_Å": "C1 0.00 0.00 2.10; H2 0.37 0.84 2.71; N3 -0.45 -1.05 2.65; C4 -1.13 -2.59 1.36; H5 -1.36 -3.12 2.29; C6 -0.55 -1.27 4.08; H7 0.01 -2.18 4.34; H8 -0.14 -0.42 4.65; H9 -1.60 -1.42 4.35; Pt(s) 0.08 0.20 0.14; Pt(s) -1.89 -4.33 0.05; Pt(s) -2.25 -1.52 0.13; Pt(s) 0.41 -2.68 0.13"}}, "run_times": ["a search for a fragment's poses with the learned potential PET-MAD (85 atoms): 714 s on 16 vCPUs (Intel Xeon).", "a search for a step's saddles with the learned potential PET-MAD (85 atoms): 561 s on 16 vCPUs (AMD EPYC).", "rev-vdW-DF2 search for a saddle and its ends in our DFT code, with the learned potential PET-MAD choosing the steps, 2 runs (85 atoms): 965 to 1,720 s each on 16 vCPUs (AMD EPYC, Intel Xeon).", "rev-vdW-DF2 relaxation of a slab in our DFT code (76 atoms): 85 s on 16 vCPUs (Intel Xeon).", "rev-vdW-DF2 single point on a slab in our DFT code, with a search for lower electronic states, 3 runs (76 to 85 atoms): 26 to 822 s each on 16 vCPUs (AMD EPYC, Intel Xeon).", "r²SCAN+rVV10 single point on a slab in our DFT code, with a search for lower electronic states, 2 runs (76 to 85 atoms): 201 to 775 s each on 16 vCPUs (AMD EPYC, Intel Xeon).", "optB88-vdW single point on a slab in our DFT code, with a search for lower electronic states, 2 runs (76 to 85 atoms): 106 to 125 s each on 16 vCPUs (AMD EPYC, Intel Xeon).", "RPBE single point on a slab in our DFT code, with a search for lower electronic states, 2 runs (76 to 85 atoms): 88 to 100 s each on 16 vCPUs (Intel Xeon).", "searches for saddles and their ends with a learned potential, and not DFT (85 atoms): 22 s on one shared H100.", "rev-vdW-DF2 force constants of an adsorbate by finite differences in our DFT code, 2 runs (85 atoms): 614 to 2,928 s each on 16 vCPUs (AMD EPYC, Intel Xeon)."]}